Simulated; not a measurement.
{"formula": "Ti3Te2Se2", "space_group": "C2/m", "property": "relaxed structure and formation energy", "method": {"name": "r²SCAN", "program": "dft", "known_error": "On compounds other than oxides and halides in our tests, it missed measured formation enthalpies by 0.06 eV per atom and volumes by 1.6% on average. Its competing phases and elements may have used any of our builds. Put on one zero, their energies agreed within 0.13 meV per atom in nine of ten, but about one magnetic run in fifty ended in another state."}, "notes": ["A learned potential took the relaxation's first steps, and DFT finished it. No distortion of lower symmetry was looked for, except any that an order of spins or orbitals brings, so the crystal may be unstable against one.", "The values with spin–orbit coupling rest on a further run, with no atom moved and the spins started along c. All the others leave it out.", "The hull is built from a list of measured and predicted phases of these elements, in the same method. Most of those were relaxed by a learned potential and then loosely by DFT, which in a few left the potential's cell as it was.", "In our tests the cohesive energies of 22 transition metals missed by 0.4 eV per atom on average, and a compound carries its elements' errors in proportion.", "The states at the Fermi level are averaged over about 0.1 eV.", "A label such as Ti1 counts that element's sites, in the structure's order.", "Our list of phases has no other structure of this formula, so none was compared.", "The relaxed crystal is itself among the listed phases, one from the Materials Project.", "Without a U, r²SCAN can turn an insulating sulfide or selenide with moments into a metal, as r²SCAN did GaV₄S₈ in our tests, though most such metals had no gap in HSE06 either.", "r²SCAN can give a metal moments that are too large, or that the real one lacks, and can choose the wrong order."], "structure": {"cell": {"a": 13.972, "b": 3.782, "c": 6.778, "beta": 117.04}, "sites": [["Ti", "2a", 0, 0, 0], ["Ti", "4i", 0.2538, 0, 0.1929], ["Te", "4i", 0.3666, 0, 0.6886], ["Se", "4i", 0.1168, 0, 0.7886]], "relaxed_in": "r²SCAN", "before_relaxation": {"source": "a calculated one from the Materials Project", "space_group": "C2/m", "cell": {"a": 13.955, "b": 3.784, "c": 6.777, "beta": 117.09}, "sites": [["Ti", "2a", 0, 0, 0], ["Ti", "4i", 0.2537, 0, 0.193], ["Te", "4i", 0.3663, 0, 0.6886], ["Se", "4i", 0.1164, 0, 0.7876]]}}, "values": {"formation_energy_eV_per_atom": -1.118, "energy_above_hull_meV_per_atom": 0, "cohesive_energy_eV_per_atom": 4.5, "band_gap_eV": 0.0, "states_at_fermi_level_per_eV_per_atom": 0.45, "unenhanced_sommerfeld_coefficient_mJ_per_K2_per_mol_of_atoms": 1.06, "density_g_per_cm3": 5.8, "volume_Å3_per_atom": 22.79, "magnetic_order": "ferrimagnetic", "kind_of_order_is_decided_in_this_method": true, "net_moment_μB_per_formula_unit": 0.98, "formation_energy_with_spin_orbit_eV_per_atom": -1.113, "band_gap_with_spin_orbit_eV": 0.0, "states_at_fermi_level_with_spin_orbit_per_eV_per_atom": 0.46, "dimensions_of_bonding": 3, "is_polar": false, "nearest_neighbours_Å": {"Ti–Se": 2.53, "Ti–Te": 2.82}, "neighbours": {"Ti1": "2 Se at 2.62 Å, 4 Te at 2.82 Å and 2 Ti at 3.17 Å [TiSe₂Te₄ octahedron, angles 84 to 96°]", "Ti2": "3 Se (1 at 2.53 and 2 at 2.58 Å), 3 Te (2 at 2.88 and 1 at 2.99 Å) and 3 Ti (1 at 3.17 and 2 at 3.19 Å) [TiSe₃Te₃ octahedron, angles 76 to 103°]", "Te": "5 Ti (2 at 2.82, 2 at 2.88 and 1 at 2.99 Å)", "Se": "4 Ti (1 at 2.53, 2 at 2.58 and 1 at 2.62 Å)"}, "lowest_mixture_of_other_formulas": [{"formula": "Ti3Se4", "space_group": "P6_3/m", "share_of_atoms": 0.5, "formation_energy_eV_per_atom": -1.366, "structure_is_from": "the Materials Project"}, {"formula": "Ti3Te4", "space_group": "C2/m", "share_of_atoms": 0.5, "formation_energy_eV_per_atom": -0.864, "structure_is_from": "the Materials Project"}], "energy_above_that_mixture_meV_per_atom": -3}, "notes_on_the_results": {"notes": ["Through its 4 Te and 2 Se, Ti1 shares faces with 2 Ti, edges with 2 Ti, and corners with 12 Ti (Ti–Se/Te–Ti 120 to 132°). Through its 3 Te and 3 Se, Ti2 shares a face with 1 Ti, edges with 6 Ti, and corners with 6 Ti (Ti–Se/Te–Ti 120 to 132°).", "The formation energy is relative to ω-Ti (lower in r²SCAN than its usual form), trigonal Te and trigonal Se."]}, "run_times": {"relaxation_and_ground_state": ["r²SCAN single point (7 atoms, 60 k-points, spin-polarised): 99 s on 4 vCPUs (AMD EPYC).", "r²SCAN relaxation, 3 runs (spin-polarised): from 20 s (7 atoms, 240 k-points, 7 steps) to 41 s (14 atoms, 144 k-points, 8 steps) on 16 vCPUs (AMD EPYC), summing to 93 s.", "r²SCAN single point (7 atoms, 288 k-points, light settings): 12 s on 4 vCPUs (AMD EPYC).", "r²SCAN single point, 19 runs (spin-polarised): from 6 s (7 atoms, 360 k-points, light settings) to 39 s (14 atoms, 384 k-points) on 16 vCPUs (AMD EPYC), summing to 5.8 min.", "r²SCAN single point with band energies (7 atoms, 768 k-points, bands at 372 k-points, spin-polarised): 35 s on 16 vCPUs (AMD EPYC).", "r²SCAN single point with density of states (7 atoms, 135 k-points, 1,080-point k-mesh for the density of states, spin-polarised): 21 s on 16 vCPUs (AMD EPYC).", "r²SCAN+SOC single point with density of states (7 atoms, 135 k-points, 1,080-point k-mesh for the density of states): 57 s on 16 vCPUs (AMD EPYC).", "Together these used 2.6 vCPU-hours."]}}